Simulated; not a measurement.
{"series": "WOF4* + H* → WOF3* + HF*, on the clean faces of conductors", "what_changes": "the face", "about": "These values are gathered from the members' own records, and the series may have further members that aren't given here. A pair of members is compared in the methods that have both. The methods disagree on it if two put it in opposite orders, each by more than any stated margin, and it's otherwise too close to tell if one is within that margin. Signs are counted likewise. A percentage is null where the mean size is within the margin. Agreement between methods doesn't show that they're right.", "quantities": [{"quantity": "the reaction's energy, in eV", "methods_and_checks": ["Plane-wave PAW DFT. rev-vdW-DF2 made the structures and vibrations, from starts that learned potentials proposed, and r²SCAN+rVV10, optB88-vdW and RPBE are single points on those structures. optB88-vdW is close kin to rev-vdW-DF2, so their agreement shows little, and RPBE has no dispersion, so it binds large fragments too weakly. A star marks what is adsorbed. Each fragment is alone in its cell on a clean face, where a film that grows is crowded and rough. Energies are electronic, with no zero-point energy unless they say so. Against 9 binding energies of H, O and small molecules on Ru, Rh and Ir, derived from measurements, the mean absolute error was 0.33 eV (29% of the mean size) in rev-vdW-DF2, 0.49 (43%) in r²SCAN+rVV10, 0.33 (29%) in optB88-vdW and 0.29 (25%) in RPBE. In rev-vdW-DF2, all of them were too strong. RPBE's error is mostly that of NH₃ and two alkanes, which it binds too weakly or not at all. In rev-vdW-DF2, 7 differences between them of over 0.2 eV (0.61 on average) were 25% off, and 100% had the right sign. So rev-vdW-DF2 missed our pass mark (0.2 eV and 25%, with differences under 50% off and 85% right in sign). Trends between faces are barely tested. No measured case had a halogen, a precursor or a large ligand, or was on Mo or a compound. In all 26 whole reactions that were checked against tabulated enthalpies (of metal halides, carbonyls and RuO₄), all four methods put the way from the gaseous precursor to the film too far uphill, by a mean 1.6 to 1.9 eV a molecule (47% to 57% of the mean size). Their spread doesn't show this error, and how it's shared among the steps is unknown."], "members": [{"member": "W(110)", "rev-vdW-DF2": 0.85, "r²SCAN+rVV10": 1.02, "optB88-vdW": 0.88, "RPBE": 0.65}, {"member": "tetragonal WSi₂(112)", "note": "WOF4* is taken as it lands from the gas, with no full bond from its W to the slab. A form with one may be much lower, and may be the one in which it lands on another face. ", "rev-vdW-DF2": -0.32, "r²SCAN+rVV10": -0.47, "optB88-vdW": -0.18, "RPBE": 0.15}], "agreement": {"margin": 0.05, "all methods but RPBE": {"on_each_member's_sign": {"agree": 2, "disagree": 0}, "on_each_pair's_order": {"agree": 1, "disagree": 0}}, "all methods": {"on_each_member's_sign": {"agree": 1, "disagree": 1}, "on_each_pair's_order": {"agree": 1, "disagree": 0}}, "r²SCAN+rVV10 against rev-vdW-DF2": {"on_each_member's_sign": {"agree": 2, "disagree": 0}, "on_each_pair's_order": {"agree": 1, "disagree": 0}, "mean_difference": 0.01, "mean_absolute_difference_as_percent_of_the_mean_size": 27.4, "mean_absolute_difference_in_changes_between_members_as_percent_of_their_mean_size": 27.4}, "optB88-vdW against rev-vdW-DF2": {"on_each_member's_sign": {"agree": 2, "disagree": 0}, "on_each_pair's_order": {"agree": 1, "disagree": 0}, "mean_difference": 0.085, "mean_absolute_difference_as_percent_of_the_mean_size": 14.5, "mean_absolute_difference_in_changes_between_members_as_percent_of_their_mean_size": 9.4}, "RPBE against rev-vdW-DF2": {"on_each_member's_sign": {"agree": 1, "disagree": 1}, "on_each_pair's_order": {"agree": 1, "disagree": 0}, "mean_difference": 0.135, "mean_absolute_difference_as_percent_of_the_mean_size": 57.3, "mean_absolute_difference_in_changes_between_members_as_percent_of_their_mean_size": 57.3}}}, {"quantity": "the barrier, as the rise from the reactants to the highest of them, the top and the products, in eV", "methods_and_checks": ["Plane-wave PAW DFT. rev-vdW-DF2 made the structures and vibrations, from starts that learned potentials proposed, and r²SCAN+rVV10, optB88-vdW and RPBE are single points on those structures. optB88-vdW is close kin to rev-vdW-DF2, so their agreement shows little, and RPBE has no dispersion, so it binds large fragments too weakly. A star marks what is adsorbed. Each fragment is alone in its cell on a clean face, where a film that grows is crowded and rough. Energies are electronic, with no zero-point energy unless they say so. Against 15 barriers of small molecules on Ru, Rh, Ir and NiAl, derived from measurements (three are those of functionals that match molecular beams, one of them RPBE), the mean absolute error was 0.41 eV (46% of the mean size) in rev-vdW-DF2, 0.50 (55%) in r²SCAN+rVV10, 0.35 (39%) in optB88-vdW and 0.16 (18%) in RPBE. On average rev-vdW-DF2 put the 7 from the gas 0.56 eV (77%) too low, the 5 splittings on the surface 0.29 eV (31%) too low and the 3 recombinations 0.28 eV (22%) too high. In rev-vdW-DF2, 29 differences between them of over 0.2 eV (0.87 on average) were 58% off, and 86% had the right sign. So rev-vdW-DF2 missed our pass mark (0.2 eV and 25%, with differences under 50% off and 85% right in sign). RPBE met it. Trends between faces are barely tested. No measured case had a halogen, a precursor or a large ligand, or was on Mo or a silicide. In all 26 whole reactions that were checked against tabulated enthalpies (of metal halides, carbonyls and RuO₄), all four methods put the way from the gaseous precursor to the film too far uphill, by a mean 1.6 to 1.9 eV a molecule (47% to 57% of the mean size). Their spread doesn't show this error, and how it's shared among the steps is unknown."], "members": [{"member": "W(110)", "r²SCAN+rVV10": 2.15, "optB88-vdW": 2.11, "RPBE": 2.21}, {"member": "tetragonal WSi₂(112)", "note": "WOF4* is taken as it lands from the gas, with no full bond from its W to the slab. A form with one may be much lower, and may be the one in which it lands on another face. ", "rev-vdW-DF2": 1.55, "r²SCAN+rVV10": 1.6, "optB88-vdW": 1.65, "RPBE": 1.77}]}]}